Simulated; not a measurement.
{"formula": "RhPd3Sn4", "space_group": "Pm", "property": "optical response and colour of a metal", "method": {"name": "r²SCAN", "program": "dft", "known_error": "In our tests on 21 metals, its reflectance near 633 nm missed the measured one by 4 percentage points in the median, but by 19 to 28 in copper, TiN and AuAl₂, and in an earlier test by 38 in VN."}, "notes": ["The spectrum is that of independent particles, without local fields or spin–orbit coupling. The free electrons' damping isn't calculated, but taken as 0.1 eV. The transitions between bands are smeared by 0.1 eV, and their lifetimes, which would smooth peaks and dips, are left out.", "A reflectance is a flat surface's at normal incidence, and the colour is that of its mirror reflection in daylight. They and ε are means over polarisations. The film is free-standing and has that mean ε, and the sunlight is AM1.5G. The sphere is far smaller than the wavelength, and a value for a range is a mean over photon energy.", "The lowest plasmon is taken as the first energy at which ε₁ rises through zero with an ε₂ under 2, or under 5 if that zero is sharp. The strongest peak of energy loss can lie far higher. Over 8 eV ε₁ often grazes zero, so the plasmon can be many eV wide, and another zero could have counted. Its energy hasn't been tested against measurement."], "values": {"unscreened_plasma_energy_of_free_electrons_eV": 4.42, "least_unscreened_plasma_energy_over_polarisations_eV": 3.48, "polarisation_of_plasmon_and_onset": "in the direction in which the crystal conducts best", "lowest_plasmon_eV": 15.2, "interband_onset_eV": null, "reflectance_percent": {"450 nm": 52, "550 nm": 55, "633 nm": 56, "650 nm": 56}, "permittivity_at_633_nm": {"ε1": 1.0, "ε2": 23}, "interband_ε2": {"0.5 eV": 40, "0.75 eV": 29, "1 eV": 29, "1.25 eV": 25, "1.5 eV": 23, "2 eV": 22, "3 eV": 15, "5 eV": 8.5}, "colour_CIELAB": {"L*": 79, "a*": 0, "b*": 3, "C*": 3}, "sunlight_absorbed_by_an_opaque_piece_percent": 43, "daylight_through_a_10_nm_film_percent": 21, "width_of_hyperbolic_range_eV": 0.0, "absorption_of_a_small_sphere_in_water_um2_per_um3": {"400 to 700 nm": 14, "700 to 1350 nm": 5.3}, "mean_interband_ε2_from_800_to_2500_nm": 28}, "structure": {"cell": {"a": 6.115, "b": 3.832, "c": 6.537, "beta": 90.09}, "sites": [["Rh", "1a", 0, 0, 0], ["Pd", "1a", 0.4963, 0, 0.1167], ["Pd", "1b", 0.0137, 0.5, 0.6149], ["Pd", "1b", 0.5125, 0.5, 0.5003], ["Sn", "1a", 0.3115, 0, 0.7253], ["Sn", "1a", 0.8169, 0, 0.3884], ["Sn", "1b", 0.1936, 0.5, 0.2172], ["Sn", "1b", 0.7081, 0.5, 0.8991]], "relaxed_in": "r²SCAN", "starting_structure": "a guess, made by putting other elements into another crystal's structure, and relaxing or resizing it with learned potentials"}, "ground_state": {"method": "r²SCAN", "program": "dft", "energy_above_hull_meV_per_atom": 0, "magnetic_order": "none"}, "notes_on_the_results": {"notes": ["The free electrons' plasma energy is 4.42 eV (5.1 along b, 4.6 along a and 3.5 along c). The plasmon is given for light polarised in the direction in which the crystal conducts best. With the transitions between bands, the lowest plasmon lies at 15.20 eV, where that polarisation's ε₁ rises through zero and ε₂, with the free electrons' part, is 1.1.", "For light polarised in the direction in which the crystal conducts best, the ε₂ of the transitions between bands is already over 1 at 0.3 eV, the lowest energy that is looked at, so no onset is given. A clear window, in which it stays under 1 just above the plasmon, is looked for only where the plasmon lies under 5 eV.", "At 633 nm, by axis, ε is −5.9 + 24i along b, 0.46 + 24i along c and 8.5 + 21i along a. Depending on the polarisation, the reflectance runs from 50 to 61%, a contrast of 11 points.", "The absorption of a small sphere of it in water has no strong, clear peak between 0.5 and 5 eV, but rises to 62 μm² per μm³ by 5 eV. The sphere's plasmon needs ε₁ near −3.5 and a small ε₂.", "From 0.81 eV to 2.65 eV, ε₁ is negative for one polarisation and positive for another, and that is the widest of several such stretches. But to count as hyperbolic it has to be larger in size than ε₂ in both, and no such range is 0.05 eV wide. Within that stretch it comes nearest at 2.11 eV, where ε is −6.4 + 21i along b and 6.7 + 22i along a."]}, "run_times": {"this_property": ["r²SCAN single point with independent-particle optics (8 atoms, 400 k-points, 200-point k-mesh for the optics, 131 bands, k·p interpolation between the k-points): 2.3 min on 4 vCPUs (AMD EPYC)."]}}